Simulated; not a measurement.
{"formula": "HoCd3", "space_group": "Cmcm", "property": "Bader charges", "method": {"name": "r²SCAN, with Bader's analysis of the density", "program": "our DFT code", "known_error": "In our tests on ten compounds of lanthanides with 4f in the core, our DFT code's charge on the lanthanide was 0.03 to 0.08 e higher than VASP's, and no other element's differed by more."}, "notes": ["Sites are numbered by element in the order of the structure's list, and are given only where an element's atoms differ by 0.05 e or more.", "A Bader charge is not an oxidation state: in a salt it's usually smaller, and in an alloy it also counts how the atoms share the space.", "Our own script averages the atoms' charges, and gives any maximum of the density on a bond between two like atoms of a non-metal or metalloid to those atoms.", "Electrons between the atoms, as in an electride, count as an atom's unless the density has a maximum there.", "The remaining notes are on the crystal's structure and ground state.", "Ho is calculated as trivalent, with its 4f electrons held in the core, so their moment and levels are left out. Its PAW file is pslibrary's, regenerated with an added f projector that was set by agreement with VASP."], "values": {"mean_charges_e": {"Ho": 1.44, "Cd": -0.48}, "charges_of_unlike_sites_e": {"Cd1": -0.36, "Cd2": -0.54}, "mean_basin_volumes_Å3": {"Ho": 18.4, "Cd": 24.4}}, "structure": {"cell": {"a": 7.05, "b": 10.81, "c": 4.817}, "sites": [["Ho", "4c", 0, 0.1359, 0.25], ["Cd", "4c", 0, 0.6752, 0.25], ["Cd", "8g", 0.2155, 0.4059, 0.25]], "relaxed_in": "r²SCAN", "starting_structure": "a calculated one from the Materials Project"}, "ground_state": {"method": "r²SCAN", "program": "our DFT code", "energy_above_hull_meV_per_atom": 0, "magnetic_order_without_4f_moments": "none"}, "run_times": {"this_property": ["Our DFT code, r²SCAN single point with Bader charges (8 atoms, 480 k-points): 38 s on 4 vCPUs (AMD EPYC)."]}}